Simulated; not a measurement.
{"material": "amorphous SiO₂/largely crystalline HfO₂ with an oxide layer of 75% Po and 25% Ra", "family": "dipole layers between amorphous silica and largely crystalline hafnia", "design": {"dopant": "Ra", "codopant": "Po", "share": 75}, "added_cations_1e14_per_cm2": {"Po": 5.44, "Ra": 1.81}, "method": "Learned potentials made this structure. NEP89 quenched the two films, and PET-MAD relaxed them, and then, with every mass set to 25 u, melted the middle of the stack at 5000 K, held it at 3200 K for 4.5 ps, cooled it to 1400 K in 9 ps and then to 100 K, and relaxed it. r²SCAN at 500 eV (PAW, Γ point, dipole correction) then relaxed it for up to 12 steps, towards 0.12 eV/Å. Atoms tagged 0 stayed where the potentials put them, and those tagged 2 moved as one body. The undoped stacks' and crystalline oxides' values were calculated beforehand in the DFT code, with the same PAW files. A threshold shift is the vacuum step of a blank, which is the same stack with a layer of HfO₂, less this stack's.", "check_against_measurements": "This method missed its check: for six elements, differences between mean shifts were 0.32 V off, where 0.25 was allowed and predicting no change gives 0.44. That supports a large change's direction, and not its size. The other quantities are unchecked. No measured shift was compared for Po. No measured shift was compared for Ra.", "limits": "There is no silicon channel, gate metal or fixed charge, and the layer was put at the interface by hand. The potentials have no explicit long-range electrostatics. PET-MAD's energies favour large dipoles more than r²SCAN's do, so it probably exaggerates differences between layers. The slab's free faces can set its gap. The melt's height is fixed by an assumed volume for each oxide, which the added thickness mostly repeats.", "note": "This is one small glass. Its step scatters from glass to glass by 0.6 to 1.2 V, depending on the layer, so only the mean of many is a prediction. A state's shares are as the DFT code divides it among the atoms, and another division would give other shares.", "zero_of_the_shifts": "The blank only adds HfO₂ to HfO₂, which should shift nothing, yet its vacuum step lies 0.26 ± 0.05 V from that of the stack with no layer, for an unknown cause. So the zero of these shifts is unsure by about that much, and those from the blank were mostly more negative than the measured ones.", "threshold_shift_of_all_cells_V": {"mean": -1.266, "standard_error": 0.074, "cells": 126, "mean_from_the_stack_with_no_layer": -0.997}, "r2SCAN": {"vacuum_step_hafnia_less_silica_eV": 0.166, "slab_gap_eV": 2.781, "highest_filled_state_shares": {"O": 0.95, "Si": 0.0, "Hf": 0.05, "Ra": 0.0, "Po": 0.0}, "lowest_empty_state_shares": {"O": 0.48, "Si": 0.0, "Hf": 0.06, "Ra": 0.0, "Po": 0.46}, "threshold_shift_V": -1.758, "largest_force_left_eV_per_angstrom": 0.147, "dopants": {"Po": {"effective_coordination_number": 3.43, "oxygen_bond_angstrom": 2.042, "share_of_its_oxygens_on_Si": 0.1, "share_of_its_oxygens_on_Hf": 0.85}, "Ra": {"effective_coordination_number": 8.7, "oxygen_bond_angstrom": 2.865, "share_of_its_oxygens_on_Si": 0.0, "share_of_its_oxygens_on_Hf": 1.0}}, "Si_O_Si_bridges": 47, "oxygens_on_one_Si": 2, "O_O_bonds": 0}, "structure_from_the_learned_potentials": {"cell_angstrom": [10.5, 10.5, 30.0], "elements": "O O O Si O Si O Si O O O Si Si O Si O Si O O Si O O O Si Si O O O Si Si O Si O Si O Si O Si O Si O O Si O Si O O O O Si O O O O O O O O O O Si O Si O Si O O O O O Si O O O O O Hf O Hf Hf Hf Hf O O O O Hf O O Hf O O Hf O O Hf O O Hf O O O Hf O O O O Hf O Hf Hf O O O Hf O Hf O Hf O Hf O O Hf O O O O O O O O O O Hf Hf O Hf O Hf O O Hf O O O O O Ra Po O O Po Po Ra O O O O O O O Po Po O Po", "tags": "0001011001011100000101101101110001101010100110110100101011000011010100011111211122112121222222122211211121212212221112121112222121121121221221121111111111111111111111", "positions_angstrom": [[5.747, 2.725, 7.776], [1.735, 3.892, 5.807], [0.318, 4.396, 7.954], [6.363, 2.976, 9.222], [6.294, 5.914, 7.636], [4.93, 3.584, 11.676], [1.585, 3.775, 10.177], [0.259, 4.372, 6.326], [9.318, 0.576, 5.545], [7.885, 5.561, 12.285], [5.131, 6.697, 5.54], [9.747, 8.758, 11.274], [0.656, 4.915, 9.49], [1.617, 0.354, 20.395], [8.843, 1.992, 6.206], [10.344, 5.91, 5.923], [7.461, 5.685, 8.738], [9.013, 8.357, 6.185], [1.593, 8.544, 7.909], [6.664, 9.016, 11.163], [6.5, 4.325, 5.585], [5.645, 9.013, 9.918], [10.173, 10.082, 12.137], [5.953, 2.95, 6.187], [1.598, 7.922, 9.384], [6.279, 7.725, 12.122], [3.918, 0.04, 8.772], [9.96, 5.215, 10.649], [9.499, 5.802, 12.13], [4.242, 8.96, 9.116], [9.634, 3.344, 5.716], [9.035, 6.769, 6.387], [1.346, 0.962, 8.578], [1.854, 3.416, 11.757], [6.019, 2.548, 12.345], [6.416, 5.857, 6.006], [0.344, 8.587, 10.131], [2.049, 9.017, 6.427], [6.974, 1.716, 10.053], [10.226, 0.905, 8.609], [6.899, 6.386, 10.072], [4.352, 7.884, 7.879], [3.193, 3.701, 6.535], [1.458, 6.321, 9.348], [6.536, 6.173, 11.638], [0.735, 9.336, 5.569], [3.021, 8.383, 10.054], [5.327, 5.152, 12.072], [9.304, 1.963, 7.775], [7.048, 1.475, 11.67], [8.743, 6.346, 7.96], [9.842, 10.011, 7.882], [3.446, 3.017, 11.982], [4.4, 3.028, 5.622], [8.228, 8.923, 10.714], [3.531, 5.275, 7.016], [5.126, 3.564, 10.076], [2.344, 9.141, 15.116], [7.236, 1.981, 5.87], [2.794, 10.474, 6.534], [9.833, 9.723, 6.282], [7.792, 6.409, 5.432], [10.057, 1.184, 11.722], [5.245, 9.899, 15.155], [3.943, 6.858, 6.642], [9.82, 1.108, 10.132], [7.516, 4.09, 9.055], [9.8, 7.421, 12.194], [2.828, 7.73, 5.829], [3.059, 2.506, 7.657], [2.815, 0.906, 7.887], [6.536, 10.436, 11.982], [7.526, 8.219, 18.516], [2.023, 3.066, 20.922], [0.08, 6.614, 15.971], [6.017, 3.42, 18.314], [0.396, 5.659, 24.138], [8.314, 5.744, 17.085], [7.432, 3.928, 19.777], [9.261, 7.583, 17.156], [2.146, 8.323, 23.033], [7.394, 5.66, 24.138], [1.27, 9.672, 18.126], [6.305, 5.717, 19.387], [7.396, 6.912, 22.554], [5.789, 8.03, 20.942], [9.145, 8.323, 23.036], [5.841, 3.22, 20.914], [7.393, 4.188, 22.75], [5.642, 3.072, 23.04], [0.394, 9.438, 22.75], [9.143, 4.512, 24.565], [7.396, 0.407, 24.144], [7.393, 1.661, 22.562], [4.243, 1.434, 19.591], [0.395, 0.406, 24.144], [5.649, 9.76, 24.565], [2.145, 4.51, 24.567], [3.878, 3.256, 20.179], [4.44, 9.192, 19.162], [7.397, 9.441, 22.747], [9.834, 9.409, 16.363], [6.585, 2.166, 16.736], [8.665, 5.476, 20.178], [5.64, 1.704, 24.516], [8.311, 2.667, 18.131], [2.143, 6.952, 24.505], [1.195, 10.466, 16.214], [5.644, 6.955, 24.508], [3.893, 5.659, 24.136], [3.036, 0.018, 18.988], [3.891, 4.186, 22.748], [9.143, 9.758, 24.568], [9.146, 1.702, 24.516], [0.297, 9.236, 19.929], [9.118, 8.352, 20.943], [2.979, 2.647, 16.356], [2.142, 1.7, 24.518], [7.569, 7.141, 20.282], [5.642, 4.514, 24.562], [3.983, 7.4, 20.176], [8.998, 2.905, 20.918], [1.797, 4.212, 15.588], [2.142, 3.069, 23.043], [0.394, 6.911, 22.552], [3.895, 6.912, 22.552], [2.147, 9.757, 24.563], [10.316, 7.594, 18.782], [9.147, 6.953, 24.51], [5.538, 5.777, 16.246], [7.577, 3.592, 15.572], [0.394, 1.659, 22.561], [2.139, 8.15, 20.723], [0.316, 3.371, 18.894], [9.143, 3.072, 23.042], [4.816, 5.223, 18.056], [3.892, 1.66, 22.56], [5.647, 8.323, 23.034], [0.824, 2.139, 12.08], [3.897, 0.407, 24.143], [3.899, 9.439, 22.749], [3.873, 6.938, 18.208], [0.219, 1.909, 20.399], [0.395, 4.186, 22.75], [6.344, 0.261, 17.59], [0.01, 0.56, 14.593], [9.613, 0.35, 19.824], [4.87, 2.668, 15.904], [6.758, 0.325, 20.276], [5.9, 8.848, 17.065], [7.553, 8.254, 15.87], [0.819, 1.915, 16.79], [3.646, 10.203, 14.022], [8.773, 10.076, 14.682], [0.84, 5.632, 20.2], [1.685, 4.742, 12.612], [2.66, 1.315, 14.714], [3.814, 5.322, 20.12], [7.853, 1.085, 15.525], [9.94, 5.274, 13.614], [3.021, 0.771, 17.147], [3.357, 3.707, 18.116], [1.288, 5.82, 14.486], [9.934, 3.388, 17.073], [8.567, 1.655, 12.27], [7.326, 5.556, 15.334]]}, "structure_after_r2SCAN": {"cell_angstrom": [10.5, 10.5, 30.0], "elements": "O O O Si O Si O Si O O O Si Si O Si O Si O O Si O O O Si Si O O O Si Si O Si O Si O Si O Si O Si O O Si O Si O O O O Si O O O O O O O O O O Si O Si O Si O O O O O Si O O O O O Hf O Hf Hf Hf Hf O O O O Hf O O Hf O O Hf O O Hf O O Hf O O O Hf O O O O Hf O Hf Hf O O O Hf O Hf O Hf O Hf O O Hf O O O O O O O O O O Hf Hf O Hf O Hf O O Hf O O O O O Ra Po O O Po Po Ra O O O O O O O Po Po O Po", "tags": "0001011001011100000101101101110001101010100110110100101011000011010100011111211122112121222222122211211121212212221112121112222121121121221221121111111111111111111111", "positions_angstrom": [[5.747, 2.725, 7.776], [1.735, 3.892, 5.807], [0.318, 4.396, 7.954], [6.353, 2.985, 9.225], [6.294, 5.914, 7.636], [4.894, 3.582, 11.662], [1.54, 3.781, 10.213], [0.259, 4.372, 6.326], [9.318, 0.576, 5.545], [7.825, 5.543, 12.217], [5.131, 6.697, 5.54], [9.73, 8.732, 11.27], [0.647, 4.915, 9.492], [1.342, 0.49, 20.329], [8.843, 1.992, 6.206], [10.344, 5.91, 5.923], [7.461, 5.685, 8.738], [9.013, 8.357, 6.185], [1.593, 8.544, 7.909], [6.649, 9.012, 11.15], [6.5, 4.325, 5.585], [5.642, 9.012, 9.894], [10.171, 10.053, 12.1], [5.953, 2.95, 6.187], [1.594, 7.908, 9.382], [6.24, 7.724, 12.098], [3.918, 0.04, 8.772], [9.915, 5.242, 10.59], [9.433, 5.783, 12.084], [4.234, 8.96, 9.115], [9.634, 3.344, 5.716], [9.035, 6.769, 6.387], [1.346, 0.962, 8.578], [1.821, 3.42, 11.801], [5.995, 2.549, 12.314], [6.416, 5.857, 6.006], [0.319, 8.533, 10.118], [2.049, 9.017, 6.427], [6.952, 1.711, 10.032], [10.226, 0.905, 8.609], [6.854, 6.396, 10.042], [4.352, 7.884, 7.879], [3.193, 3.701, 6.535], [1.479, 6.305, 9.336], [6.479, 6.176, 11.605], [0.735, 9.336, 5.569], [3.012, 8.384, 10.051], [5.275, 5.157, 12.046], [9.304, 1.963, 7.775], [7.02, 1.471, 11.649], [8.743, 6.346, 7.96], [9.842, 10.011, 7.882], [3.419, 2.988, 11.945], [4.4, 3.028, 5.622], [8.211, 8.9, 10.706], [3.531, 5.275, 7.016], [5.113, 3.577, 10.061], [2.112, 9.146, 15.03], [7.236, 1.981, 5.87], [2.794, 10.474, 6.534], [9.833, 9.723, 6.282], [7.792, 6.409, 5.432], [10.036, 1.16, 11.742], [4.959, 9.961, 15.072], [3.943, 6.858, 6.642], [9.827, 1.101, 10.132], [7.516, 4.09, 9.055], [9.763, 7.394, 12.193], [2.828, 7.73, 5.829], [3.059, 2.506, 7.657], [2.815, 0.906, 7.887], [6.507, 10.435, 11.95], [7.206, 8.324, 18.457], [1.737, 3.216, 20.849], [-0.294, 6.626, 15.838], [5.802, 3.589, 18.18], [0.12, 5.832, 24.067], [7.955, 5.783, 17.073], [7.168, 4.056, 19.718], [8.916, 7.631, 17.113], [1.871, 8.497, 22.962], [7.118, 5.833, 24.067], [1.05, 9.709, 18.075], [6.015, 5.836, 19.37], [7.12, 7.086, 22.483], [5.515, 8.174, 20.878], [8.869, 8.496, 22.965], [5.563, 3.375, 20.83], [7.117, 4.362, 22.679], [5.366, 3.246, 22.969], [0.118, 9.612, 22.679], [8.867, 4.685, 24.494], [7.12, 0.581, 24.073], [7.117, 1.835, 22.491], [3.943, 1.581, 19.495], [0.119, 0.58, 24.073], [5.373, 9.934, 24.494], [1.869, 4.683, 24.497], [3.598, 3.37, 20.148], [4.257, 9.34, 19.066], [7.122, 9.614, 22.676], [9.564, 9.446, 16.349], [6.308, 2.259, 16.672], [8.377, 5.604, 20.134], [5.364, 1.878, 24.446], [8.043, 2.693, 18.064], [1.867, 7.126, 24.435], [0.95, 10.468, 16.16], [5.369, 7.128, 24.437], [3.618, 5.833, 24.065], [2.781, 0.109, 18.966], [3.615, 4.36, 22.677], [8.867, 9.932, 24.497], [8.87, 1.876, 24.446], [0.025, 9.35, 19.865], [8.817, 8.525, 20.862], [2.722, 2.677, 16.344], [1.866, 1.873, 24.448], [7.298, 7.261, 20.272], [5.366, 4.687, 24.491], [3.752, 7.527, 20.1], [8.728, 3.039, 20.827], [1.441, 4.25, 15.634], [1.867, 3.243, 22.972], [0.118, 7.085, 22.482], [3.619, 7.086, 22.482], [1.871, 9.931, 24.492], [9.982, 7.722, 18.704], [8.871, 7.126, 24.439], [5.192, 5.807, 16.117], [7.243, 3.68, 15.454], [0.118, 1.833, 22.49], [1.922, 8.32, 20.591], [0.053, 3.471, 18.777], [8.867, 3.245, 22.971], [4.563, 5.32, 18.01], [3.616, 1.834, 22.49], [5.372, 8.497, 22.963], [0.787, 2.137, 12.089], [3.621, 0.58, 24.072], [3.623, 9.613, 22.679], [3.839, 7.153, 18.076], [-0.047, 2.041, 20.337], [0.119, 4.36, 22.68], [6.044, 0.389, 17.503], [-0.227, 0.507, 14.516], [9.382, 0.481, 19.702], [4.58, 2.69, 15.809], [6.628, 0.456, 20.19], [5.576, 8.95, 17.114], [7.261, 8.308, 15.827], [0.525, 1.892, 16.757], [3.368, 10.285, 13.98], [8.485, 10.139, 14.731], [0.55, 5.726, 20.171], [1.713, 4.728, 12.685], [2.354, 1.37, 14.666], [3.488, 5.467, 19.955], [7.757, 1.234, 15.568], [9.868, 5.17, 13.516], [2.773, 0.8, 17.093], [3.129, 3.786, 18.041], [1.055, 5.842, 14.522], [9.652, 3.349, 17.007], [8.532, 1.631, 12.245], [6.998, 5.635, 15.322]]}, "run_times": ["melt and quench of 2 cells with the learned potential PET-MAD, 64 runs (166 atoms): 2,063 to 6,003 s each on 4 vCPUs (AMD EPYC, Intel Xeon).", "r²SCAN relaxation, 128 runs (166 atoms): 557 to 3,109 s each on 16 vCPUs (AMD EPYC, Intel Xeon).", "HSE06 single point, 4 runs (166 atoms): 847 to 1,569 s each on 16 vCPUs (AMD EPYC, Intel Xeon)."]}